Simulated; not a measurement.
{"formula": "Zr3NbMn8", "space_group": "Cm", "property": "magnetic ground state among collinear orders", "method": {"name": "r²SCAN", "program": "dft", "known_error": "On metals of V to Ni other than oxides and halides in our tests, it told rightly whether a magnet has a net moment or is an antiferromagnet in 82 of 96, made strong magnets' net moments 14% too large on average, and gave moments to 13 of 22 that have no magnetic order. Its competing phases and elements may have used any of our builds. Put on one zero, their energies agreed within 0.13 meV per atom in nine of ten, but about one magnetic run in fifty ended in another state."}, "notes": ["The moments are spins alone, and a site's is that within a sphere whose radius is about 0.4 of its atom's shortest bond.", "A label such as Zr1 counts that element's sites, in the structure's order.", "The polarisation is averaged over about 0.1 eV.", "Moments that are too large can reverse the polarisation's sign, as they do in iron.", "In our tests r²SCAN made most magnetic metals' net moments too large, a few by over half. A weak moment can be several times too large, and even a large one may not be real.", "r²SCAN's large moments on Mn made several metals' volumes over 5% too large in our tests."], "caution": "Some of these results are doubtful; see the notes after them.", "values": {"magnetic_order": "ferrimagnetic", "kind_of_order_is_decided_in_this_method": false, "net_moment_μB_per_formula_unit": 4.91, "magnetisation_T": 0.3, "site_moments_μB": {"Zr1": -0.09, "Zr2": -0.2, "Zr3": -0.45, "Nb": -0.72, "Mn2": 3.24, "Mn4": 3.26, "Mn6": 3.24, "Mn1": -3.09, "Mn5": -3.08, "Mn3": 3.29}, "spin_polarisation_at_fermi_level_percent": 37, "list_of_orders": [{"order": "spins opposed in all of the Mn–Mn pairs at 2.52 Å, all at 2.63 Å, none at 2.66 Å and all of the Mn–Nb pairs at 2.88 Å (0.9 μB on Nb)", "energy_meV_per_magnetic_atom": -14.2}, {"order": "spins opposed in all of the Mn–Mn pairs at 2.52 Å, none at 2.63 Å, none at 2.66 Å and all of the Mn–Nb pairs at 2.88 Å (1.1 μB on Nb)", "energy_meV_per_magnetic_atom": 0}, {"order": "the ground state's order (spins opposed in half of the Mn–Mn pairs at 2.52 Å, half at 2.63 Å, 2/3 at 2.66 Å and 1/3 of the Mn–Nb pairs at 2.88 Å)", "energy_meV_per_magnetic_atom": 2.0}]}, "structure": {"cell": {"a": 8.781, "b": 5.231, "c": 8.901, "beta": 108.88}, "sites": [["Zr", "2a", 0, 0, 0], ["Zr", "2a", 0.1467, 0, 0.373], ["Zr", "2a", 0.5238, 0, 0.5072], ["Nb", "2a", 0.6234, 0, 0.8752], ["Mn", "2a", 0.0745, 0, 0.692], ["Mn", "2a", 0.312, 0, 0.9407], ["Mn", "2a", 0.5737, 0, 0.1845], ["Mn", "2a", 0.8323, 0, 0.4361], ["Mn", "4b", 0.3221, 0.2513, 0.1847], ["Mn", "4b", 0.3254, 0.2499, 0.6912]], "relaxed_in": "r²SCAN", "starting_structure": "a calculated one, made by putting other elements into a structure from the Materials Project or the Crystallography Open Database and relaxing it with the learned potential PET-OMat"}, "ground_state": {"method": "r²SCAN", "program": "dft", "energy_above_hull_meV_per_atom": 34}, "notes_on_the_results": {"notes": ["By their coarse meshes of k-points, the list's energies can be several meV off.", "The crystal's relaxation began in space group R3m with 12 atoms in the primitive cell, and didn't keep that symmetry.", "The magnetic order is undecided, since the lowest states are too close to rank with confidence. One of them has a net moment of 9.5 μB per formula unit, and the values are for another. Spins are opposed in all of the Mn1–Mn2 pairs at 2.50 Å and in all of the Mn2–Mn5 pairs at 2.52 Å.", "This is the lowest state found from 49 collinear starts. The list's distances and energies, per Mn, are from rougher runs with fewer k-points, on the structure relaxed from parallel spins. With the two compared states relaxed and with the full k-points, this state lies 45 meV per Mn below the state that parallel spins led to. The order that is lowest in the list ends 11.0 meV per Mn above this one. Some spins of a parallel start turned over by themselves, so there is no relaxed parallel state to compare with. The list leaves out further states, from +5.9 up.", "By our own fit to the orders' energies, the couplings compete. So a non-collinear order, which this search leaves out, may be lower.", "This order ends lower than in the list, after a relaxation that strains the crystal by up to 3.2% and shifts atoms by up to 0.12 Å."]}}